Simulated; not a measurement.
{"formula": "HgGaSBr", "space_group": "P3m1", "property": "refractive index and optical absorption", "method": {"name": "r²SCAN+rVV10 by independent particles, moved to HSE06's gap, without excitons, local fields, phonons or spin–orbit coupling", "program": "dft", "known_error": "In our tests on 54 crystals with direct gaps over 1.2 eV, it missed the refractive index measured below the gap by 3% on average, while Abbe numbers were about a quarter too high, and absorption near the edge was often only half the measured."}, "notes": ["Local fields would lower the index and the absorption most for light polarised perpendicular to its layers. In our tests on four layered semiconductors, that index less the one within the layers was 0.2 to 0.6 too high, so a large birefringence may be half the real one, and a small one many times too small or of the wrong sign.", "The onsets share the error of HSE06's gap. In our tests on 150 semiconductors to which it gave 1 to 4 eV, HSE06 missed the measured gap by 0.3 eV on average, and was up to about 1 eV too narrow in ionic ones.", "The remaining notes are on the crystal's structure and ground state.", "Without spin–orbit coupling, a narrow gap in r²SCAN+rVV10 of a compound of Sb, Te, Hg or Tl can be too wide as well as too narrow."], "caution": "The crystal's structure or ground state is in some doubt; see the notes after the results.", "values": {"refractive_index_at_long_wavelengths": 2.49, "electronic_permittivity": 6.19, "refractive_index_at_589_nm": 2.84, "refractive_index_at_589_nm_by_polarisation": {"across c": 2.89, "along c": 2.75}, "birefringence_at_long_wavelengths": 0.034, "birefringence_at_589_nm": 0.145, "abbe_number": null, "onset_of_direct_absorption_at_1_per_μm_eV": 2.26, "onset_above_band_gap_eV": 0.94, "onset_of_direct_absorption_at_10_per_μm_eV": 2.66, "direct_absorption_at_589_nm_per_μm": 0, "efficiency_of_an_ideal_solar_cell_0.5_μm_thick_by_direct_absorption_percent": 8.6}, "structure": {"cell": {"a": 3.641, "c": 9.265}, "sites": [["Hg", "1a", 0, 0, 0], ["Ga", "1b", "1/3", "2/3", 0.4375], ["S", "1c", "2/3", "1/3", 0.3293], ["Br", "1b", "1/3", "2/3", 0.682]], "relaxed_in": "r²SCAN+rVV10", "starting_structure": "a calculated one from the Alexandria database"}, "ground_state": {"method": "r²SCAN+rVV10", "program": "dft", "energy_above_hull_meV_per_atom": 64, "magnetic_order": "none"}, "notes_on_the_results": {"notes": ["Every transition is moved up by 0.29 eV, which makes the least direct gap 2.25 eV, as in HSE06. The band gap in HSE06 is 1.32 eV, and without phonons nothing is absorbed between the two.", "The transition across r²SCAN+rVV10's least direct gap, at M, is allowed: its Kane energy 2|p|²/m is 2.19 eV, as a mean over polarisations (1.9 across c and 2.7 along c).", "The polarisations' onsets lie close together: their spread, from where one reaches 1 per μm to where all do, is 0.01 eV.", "Up to 9 eV, the mean ε₂, smoothed by 0.1 eV, has peaks of 6.0 at 2.9 eV, 5.6 at 4.3 eV and 8.7 at 6.0 eV.", "The mean index rises by 0.4573 from 656 to 486 nm, for an Abbe number of 4.0, which doesn't count, since the crystal absorbs at or near those wavelengths.", "Sunlight (AM1.5G) offers 35.4 mA/cm² above the band gap of 1.32 eV, of which a film 500 nm thick on a mirror, with no reflection at its front, absorbs 9.4 by direct transitions. With only the radiative loss of a perfect absorber with that gap, a film's efficiency would be 8.6%. With so indirect a gap a real film also absorbs with a phonon's help, as silicon does, and could be far more efficient.", "The remaining notes are on the crystal's structure and ground state.", "The crystal's relaxation moved far from the starting structure.", "The crystal's relaxation began in space group Cm with 4 atoms in the primitive cell, and ended within 0.03 Å of the higher symmetry of space group P3m1."]}, "run_times": {"this_property": ["HSE06 single point with band energies (4 atoms, 144 k-points, bands at 4 k-points): 27 s on 16 vCPUs (Intel Xeon).", "r²SCAN+rVV10 single point with independent-particle optics (4 atoms, 192 k-points, 43 bands, k·p interpolation between the k-points): 36 s on 4 vCPUs (Intel Xeon).", "r²SCAN+rVV10 single point with independent-particle optics (4 atoms, 192 k-points, 1 k-point for the optics, 8 empty bands): 24 s on 4 vCPUs (Intel Xeon).", "Together these used 11 vCPU-minutes."]}}